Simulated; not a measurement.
{"material": "amorphous Zn₅₅In₃₇Sn₈ oxide", "nominal_atomic_percent": {"In": 16.34, "O": 55.85, "Sn": 3.53, "Zn": 24.28}, "how_its_cells_were_made": "The learned potential PET-MAD-S 1.6 cooled 6 melts of about 98 atoms (starting temperature 2700 to 3200 K) at 63 to 180 K/ps, with its pressure corrected to DFT's, to 45% of their starting temperature, and then to 300 K in a few ps. VASP, in r²SCAN+rVV10 without spin, then relaxed each glass's atoms and volume at 0 K. Springs kept the hot anions from pairing. So fast a quench leaves more disorder than a real glass has, and the composition may really crystallise or unmix.", "cells": 6, "density": {"method": "The volume that VASP's r²SCAN+rVV10 gave after the learned potential's quench.", "known_error": "It was 4% from the measured density (root mean square) in 45 oxide glasses and dense films.", "g_per_cm3": 6.19}, "thermal_conductivity": {"method": "Calculated by the harmonic theory of Allen and Feldman, in r²SCAN+rVV10 without spin, by our plane-wave PAW DFT code. That relaxed each cell's atoms again at its volume, to 0.003 eV/Å, and found its force constants by perturbation theory, at 500 eV and Γ. They were interpolated to 4×4×4 wavevectors, with the long-ranged forces of the Born charges. A mode's diffusivity sums its couplings to the others by the heat flux, and we gave that sum's delta function a Gaussian's standard deviation of 0.93 to 0.97 meV, which is four spacings of the lower half of the modes. The modes have Bose–Einstein statistics, and the structure is frozen at every temperature. Anharmonicity, the long free paths of sound waves, any electrons' heat and a film's interfaces are left out.", "known_error": "It usually reads low, and it failed its check on films. For about 55 bulk oxide glasses at room temperature, it gave a median 0.8 of the measured value, and 0.65 to 1.1 for eight in ten. About a quarter of those were measured as diffusivities, which we multiplied by our own heat capacities. For 19 oxide and nitride films the median was 0.8 too, but that range was 0.5 to 1.6, and it predicted the changes between one laboratory's films no better than assuming none. In–Zn and In–Ga–Zn oxides read 0.45 to 0.75, and no oxide of Hf or Zr could be checked. Other temperatures are nearly unchecked, and the cold values can be much lower still, as Si₃N₄'s was at 100 K.", "numerical_tests": "In tests on three to fourteen oxide cells each, other k-points, a higher cutoff or HSE06 moved the value at 300 K by under 2%. Twice the atoms moved Al₂O₃'s by 2%, and SiO₂'s by −1 ± 8%. VASP's force constants, with our own sum, agreed within 3% in two cells.", "cautions": ["Some of these results are doubtful; see the notes after them."], "at_300_k_w_per_m_k": 0.774, "its_standard_error_over_the_cells": 0.01, "by_cell_at_300_k_w_per_m_k": {"1": 0.787, "2": 0.782, "3": 0.728, "4": 0.762, "5": 0.819, "6": 0.767}, "thermal_diffusivity_at_300_k_mm2_per_s": 0.299, "by_temperature_w_per_m_k": {"100 K": 0.452, "150 K": 0.584, "200 K": 0.673, "250 K": 0.733, "300 K": 0.774, "400 K": 0.823, "500 K": 0.849, "600 K": 0.864}, "notes_on_the_results": {"cautions": ["In cell 2, the Bragg reflections are near or over our limit for a glass, so there may be some crystalline order."]}}, "minimum_thermal_conductivity": {"method": "Cahill and Pohl's formula, for comparison, with the speeds of sound from Voigt's averages of VASP's r²SCAN+rVV10 elastic constants. For those a learned potential proposed how the ions follow a strain.", "known_error": "For about 75 oxides and nitrides, the value at 300 K was a median 1.0 times the measured one, and 0.7 to 1.6 for eight in ten. Such cells' Young's moduli average about a fifth under the measured ones, so the speeds are probably a tenth low.", "longitudinal_and_transverse_speeds_km_per_s": [5.14, 2.5], "at_300_k_w_per_m_k": 0.92, "at_high_temperature_w_per_m_k": 1.0}, "thermodynamics": {"method": "Our harmonic sums over the same r²SCAN+rVV10 modes of our DFT code, at constant volume.", "known_error": "They weren't checked against measurements. They leave out anharmonicity, expansion, the glass transition and the configurational entropy.", "heat_capacity_j_per_g_k": {"100 K": 0.196, "150 K": 0.28, "200 K": 0.342, "250 K": 0.387, "300 K": 0.419, "400 K": 0.457, "500 K": 0.478, "600 K": 0.491}, "vibrational_entropy_at_300_k_j_per_k_and_mole_of_atoms": 23.0, "zero_point_energy_mev_per_atom": 59.0}, "vibrations": {"method": "Our sums over the same harmonic r²SCAN+rVV10 modes and Allen–Feldman diffusivities of our DFT code, with the cells pooled. A participation ratio is 1 where all atoms share a mode's energy equally.", "known_error": "They weren't checked against measurements. In four cells of various glasses, VASP's wavenumbers agreed within about 5 cm⁻¹ (root mean square). So small a cell describes the lowest band poorly, and overstates a localised mode's participation ratio.", "columns": ["per cent of the modes", "their mean diffusivity in mm²/s", "per cent of the conductivity at 300 K", "their mean participation ratio at Γ", "per cent of the infrared intensity at Γ, by the Born charges of every cell"], "by_wavenumber_per_cm": {"0 to 50": [1.9, 0.784, 6.4, 0.19, 0.3], "50 to 100": [10.8, 0.423, 18.8, 0.3, 1.4], "100 to 150": [13.5, 0.384, 21.1, 0.34, 2.1], "150 to 200": [9.7, 0.369, 14.2, 0.37, 3.6], "200 to 250": [8.7, 0.268, 8.9, 0.38, 4.9], "250 to 300": [7.1, 0.169, 4.4, 0.3, 8.5], "300 to 350": [6.2, 0.183, 3.9, 0.24, 13.5], "350 to 400": [6.4, 0.221, 4.6, 0.24, 18.9], "400 to 450": [6.6, 0.246, 4.9, 0.26, 15.8], "450 to 500": [6.8, 0.244, 4.6, 0.26, 11.9], "500 to 550": [6.8, 0.228, 3.9, 0.25, 7.7], "550 to 600": [6.3, 0.184, 2.7, 0.21, 5.2], "600 to 650": [4.9, 0.138, 1.4, 0.15, 3.5], "650 to 700": [3.0, 0.065, 0.4, 0.08, 1.8], "700 to 750": [0.8, 0.025, 0.0, 0.03, 0.8], "750 to 800": [0.2, 0.007, 0.0, 0.02, 0.2]}}, "dielectric_response": {"method": "Perturbation theory in r²SCAN+rVV10 by our DFT code, on a shifted 2×2×2 mesh, with the ions' part from the harmonic modes at Γ. One soft mode can dominate that part in a cell, so these are medians over every cell.", "known_error": "These weren't themselves checked against measurements. In 356 oxide cells both constants were a median 2% above those of a method in VASP, whose static constant erred by about 25% against measured oxides. That one was 1.6 to 1.8 times too high for five of nine films with much La or Zr, and only 0.4 to 0.6 of the four highest measured constants, those of Nb₂O₅, SrTa₂O₆, LaLuO₃ and a bismuth borate.", "electronic_dielectric_constant": 4.44, "static_dielectric_constant": 14.5, "mean_born_charges_e": {"In": 3.19, "O": -2.1, "Sn": 3.86, "Zn": 2.12}}, "notes_on_the_results": {"remarks": ["1 of the 6 melts showed Bragg peaks at first, and ended amorphous only when cooled again, faster."]}, "run_times": ["r²SCAN+rVV10 relaxation, perturbation theory with a field and Allen–Feldman sums in our DFT code, 6 runs (97 to 100 atoms): 580 to 780 s each on 16 vCPUs (AMD EPYC)."]}